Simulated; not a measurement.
{"material": "Zr₅Pb₃ on AlGaAs₂(110)", "family": "metallic compounds on III–V and II–VI semiconductors", "design": {"semiconductor": "AlGaAs2", "face": "(110)", "contact": "Zr5Pb3"}, "name": "Zr₅Pb₃ on AlGaAs₂(110)", "semiconductor": "AlGaAs2", "semiconductor_face": "(110)", "contact": "Zr5Pb3", "contact_structure": "relaxed from COD 1522609", "contact_space_group": "P6_3/mcm", "spin": "none, so any magnetic order is left out", "terminating_element": null, "segregated_element": null, "method": "Periodic cells of alternating semiconductor and contact, each with two interfaces and its own orientation of the contact, which takes the strain. The learned potential PET-MAD chose each cell's endings and arrangement. Our DFT code then relaxed all but the semiconductor's middle in r²SCAN (with that build's own PAW datasets, at 480 eV). That build's own runs of the bulk crystals set its energies and levels against tables of the crystals' lattices, energies of formation and HSE06 band edges. Those tables and the comparison with measurements were made beforehand, with older builds of our DFT code. A barrier joins r²SCAN's Fermi level to the bulk's HSE06 band edges through the electrostatic potential in that middle, with spin–orbit coupling in the valence edge. It and the interface energy are means of the cell's two interfaces. The interface energy is against the bulk semiconductor and the strained contact, whose strain energy is the learned potential's, at the chemical potentials given, which are in the middle of any range that is left free, and against the pure element for any added atoms. That with no reservoir has each cell at the potentials that favour it least, of those that the two crystals allow with the difference between the two mixed elements held as given. A relaxation has settled once its forces are under 0.12 eV/Å and the next step promises under 0.03 eV, or once they are under 0.35 eV/Å and two steps have gained under 0.03 eV.", "check_against_measurements": {"summary": "This method failed its comparison with measurements on such contacts. Against 47 published barriers of cleanly laid contacts on III–V crystals, nearly all pure metals and two on an antimony-covered face, it was 0.30 eV off (root mean square), and 0.19 eV too low on average. The difference between two contacts on one crystal was 0.22 eV off, which is worse than the 0.17 eV of predicting none, though the difference between two semiconductors under one metal did beat that. These compounds, the ordered alloys and interface energies are unchecked. So these values are this method's, and aren't known to be a real contact's.", "properties": {}}, "notes": ["arsenic's chemical potential is against its layers as r²SCAN relaxed them, which lie much further apart than in grey arsenic", "every interface is clean and at 0 K; the search lets the outer 3 to 4 Å of each crystal mix, which for a reactive metal can take up most or all of the contact, as that may be only 11 Å thick", "the search is short and can miss the lowest arrangement, and the barriers have no image lowering or band bending", "the k-mesh is shifted to leave out the zone's centre, so states at a band's very edge aren't sampled; a negative barrier means that the Fermi level lies in the band, and its size is rough", "VASP supplied the band edges' small steps from the k-mesh to the true extrema, and the spin–orbit shift", "the two mixed elements' chemical potentials differ as the energies of formation of AlAs and GaAs do, or as nearly as the contact allows", "AlGaAs₂ is an ordered crystal, which stands for the alloy with equal parts", "a parent compound's calculated gap is 0.2 to 0.4 eV too narrow, so this crystal's is probably narrower than the real alloy's"], "caution": "Some of these results are doubtful; see the notes after them.", "electron_barrier_eV": 0.62, "hole_barrier_eV": 1.12, "hse06_band_gap_eV": 1.74, "interface_energy_J_per_m2": -0.58, "interface_energy_with_no_reservoir_J_per_m2": 0.15, "values_are": "means over the cells", "cells_without_a_result": 0, "barrier_standard_error_eV": 0.14, "barrier_standard_error_is": "from the 0.14 eV by which such a contact's cells usually scatter", "chemical_potentials_against_the_elements_eV": {"Al": -0.79, "Ga": -0.45, "As": -0.45, "Zr": -0.31, "Pb": -0.51}, "cells": [{"contact_face": "(10-10)", "contact_strains_percent": [-3.4, -6.9], "area_angstrom2": 45.5, "formula": "Al14As31Ga13Pb8Zr21", "electron_barrier_eV": 0.62, "hole_barrier_eV": 1.12, "interface_energy_J_per_m2": -0.58, "rough_electron_barriers_at_the_semiconductors_upper_and_lower_faces_from_the_field_in_its_middle_eV": [0.75, 0.49], "k_mesh": [6, 4, 1], "largest_force_eV_per_angstrom": 0.153, "relaxation_settled": true, "thickest_mixed_layer_angstrom": 2.6, "contact_atoms": 29, "contact_atoms_over_3.6_angstrom_from_the_semiconductors": 16, "structure_from_the_learned_potential": {"lattice_angstrom": [[0.0, 5.667, 0.0], [-8.029, 0.0, 0.0], [0.369, -0.563, 42.748]], "species": ["Zr", "Zr", "Pb", "Pb", "Zr", "As", "As", "Zr", "Zr", "Zr", "Ga", "As", "Zr", "Al", "Al", "As", "As", "Ga", "As", "Ga", "Al", "As", "Al", "As", "Ga", "As", "Ga", "As", "Al", "Al", "As", "As", "Ga", "As", "Ga", "As", "Al", "Al", "As", "As", "Ga", "As", "Ga", "As", "Al", "Al", "As", "As", "Ga", "As", "Ga", "As", "As", "As", "Al", "Al", "Ga", "Ga", "As", "As", "Al", "Al", "As", "As", "As", "As", "Zr", "Zr", "Zr", "As", "Zr", "Pb", "Pb", "Zr", "Zr", "Zr", "Zr", "Zr", "Zr", "Pb", "Pb", "Pb", "Pb", "Zr", "Zr", "Zr", "Zr"], "cartesian_positions_angstrom": [[-6.832, 2.062, -17.786], [-2.175, 4.858, -17.713], [-5.343, 4.89, -17.292], [-3.633, 2.049, -17.271], [-7.55, 4.742, -15.304], [-6.912, 1.907, -15.167], [-2.178, 5.008, -15.065], [-1.576, 2.152, -15.022], [-4.577, 3.486, -14.606], [-4.557, 0.664, -14.356], [-6.715, 5.202, -12.726], [-0.361, 2.903, -12.688], [-1.623, 5.264, -12.495], [-2.981, 2.313, -12.418], [-5.979, 2.153, -12.267], [-4.281, 4.574, -11.99], [-2.138, 1.404, -10.204], [-7.89, 5.641, -10.258], [-6.032, 1.53, -9.896], [-4.122, 5.722, -9.763], [-1.945, 2.79, -8.084], [-0.024, 4.311, -8.122], [-6.072, 2.913, -7.937], [-3.987, 4.162, -7.952], [-4.015, 0.0, -6.022], [-6.022, 1.422, -6.022], [-0.0, 0.0, -6.022], [-2.007, 1.422, -6.022], [-6.022, 2.833, -4.015], [-2.007, 2.833, -4.015], [-4.015, 4.245, -4.015], [-0.0, 4.245, -4.015], [-4.015, 0.0, -2.007], [-6.022, 1.422, -2.007], [-0.0, 0.0, -2.007], [-2.007, 1.422, -2.007], [-6.022, 2.833, -0.0], [-2.007, 2.833, -0.0], [-4.015, 4.245, 0.0], [-0.0, 4.245, 0.0], [-4.015, 0.0, 2.007], [-6.022, 1.422, 2.007], [-0.0, 0.0, 2.007], [-2.007, 1.422, 2.007], [-6.022, 2.833, 4.015], [-2.007, 2.833, 4.015], [-4.015, 4.245, 4.015], [-0.0, 4.245, 4.015], [-4.015, 0.0, 6.022], [-6.022, 1.422, 6.022], [-0.0, 0.0, 6.022], [-2.007, 1.422, 6.022], [-0.007, 4.238, 8.05], [-4.017, 4.253, 8.059], [-6.021, 2.841, 7.989], [-2.018, 2.834, 8.04], [-8.03, 5.691, 10.041], [-3.991, 5.666, 10.093], [-6.017, 1.434, 9.971], [-2.004, 1.414, 10.077], [-6.016, 3.044, 11.826], [-2.061, 2.816, 12.075], [-3.966, 4.326, 12.163], [-0.098, 4.337, 12.172], [-6.123, 1.258, 13.385], [-2.388, 1.487, 14.5], [-7.962, 2.9, 14.596], [-8.002, 5.703, 14.677], [-3.005, 4.35, 14.85], [-5.585, 4.247, 15.058], [-4.884, 1.47, 15.653], [-1.027, 4.302, 17.194], [-7.318, 1.486, 17.284], [-2.37, 1.483, 17.478], [-5.874, 4.313, 17.684], [-5.195, 1.483, 19.276], [-3.073, 4.31, 19.307], [-0.14, 2.903, 19.808], [-0.142, 5.723, 19.806], [-2.641, 1.477, 20.546], [-5.646, 4.318, 20.622], [-1.625, 4.312, 22.057], [-6.644, 1.482, 22.021], [-4.127, 5.735, 22.874], [-4.125, 2.893, 22.855], [-7.08, 4.319, 23.373], [-1.208, 1.472, 23.318]]}, "structure_relaxed_in_r2scan": {"lattice_angstrom": [[0.0, 5.667, 0.0], [-8.029, 0.0, 0.0], [0.261, -0.648, 42.737]], "species": ["Zr", "Zr", "Pb", "Pb", "Zr", "As", "As", "Zr", "Zr", "Zr", "Ga", "As", "Zr", "Al", "Al", "As", "As", "Ga", "As", "Ga", "Al", "As", "Al", "As", "Ga", "As", "Ga", "As", "Al", "Al", "As", "As", "Ga", "As", "Ga", "As", "Al", "Al", "As", "As", "Ga", "As", "Ga", "As", "Al", "Al", "As", "As", "Ga", "As", "Ga", "As", "As", "As", "Al", "Al", "Ga", "Ga", "As", "As", "Al", "Al", "As", "As", "As", "As", "Zr", "Zr", "Zr", "As", "Zr", "Pb", "Pb", "Zr", "Zr", "Zr", "Zr", "Zr", "Zr", "Pb", "Pb", "Pb", "Pb", "Zr", "Zr", "Zr", "Zr"], "cartesian_positions_angstrom": [[-6.791, 2.167, -17.723], [-2.015, 4.96, -17.675], [-5.282, 4.956, -17.264], [-3.582, 2.125, -17.239], [-7.567, 4.815, -15.355], [-6.944, 1.956, -15.129], [-2.189, 4.967, -15.046], [-1.558, 2.084, -14.97], [-4.599, 3.492, -14.524], [-4.575, 0.656, -14.383], [-6.753, 5.261, -12.798], [-0.394, 2.845, -12.636], [-1.659, 5.176, -12.487], [-2.97, 2.279, -12.4], [-5.962, 2.161, -12.266], [-4.358, 4.627, -12.02], [-2.121, 1.359, -10.171], [-7.888, 5.624, -10.268], [-6.031, 1.528, -9.895], [-4.13, 5.696, -9.777], [-1.959, 2.787, -8.094], [-0.037, 4.319, -8.115], [-6.085, 2.913, -7.947], [-4.0, 4.159, -7.942], [-4.015, 0.0, -6.022], [-6.022, 1.422, -6.022], [0.0, 0.0, -6.022], [-2.007, 1.422, -6.022], [-6.022, 2.833, -4.015], [-2.007, 2.833, -4.015], [-4.015, 4.245, -4.015], [0.0, 4.245, -4.015], [-4.015, 0.0, -2.007], [-6.022, 1.422, -2.007], [0.0, 0.0, -2.007], [-2.007, 1.422, -2.007], [-6.022, 2.833, 0.0], [-2.007, 2.833, 0.0], [-4.015, 4.245, 0.0], [0.0, 4.245, 0.0], [-4.015, 0.0, 2.007], [-6.022, 1.422, 2.007], [0.0, 0.0, 2.007], [-2.007, 1.422, 2.007], [-6.022, 2.833, 4.015], [-2.007, 2.833, 4.015], [-4.015, 4.245, 4.015], [0.0, 4.245, 4.015], [-4.015, 0.0, 6.022], [-6.022, 1.422, 6.022], [0.0, 0.0, 6.022], [-2.007, 1.422, 6.022], [0.011, 4.244, 8.034], [-4.003, 4.262, 8.051], [-6.005, 2.839, 8.006], [-2.003, 2.842, 8.047], [-8.005, 5.693, 10.023], [-3.954, 5.682, 10.079], [-5.988, 1.437, 10.0], [-1.973, 1.424, 10.068], [-5.984, 3.075, 11.867], [-2.039, 2.818, 12.086], [-3.928, 4.353, 12.138], [-0.086, 4.324, 12.119], [-6.112, 1.248, 13.39], [-2.404, 1.499, 14.515], [-7.966, 2.9, 14.596], [-8.03, 5.689, 14.606], [-2.99, 4.375, 14.837], [-5.573, 4.265, 15.068], [-4.863, 1.5, 15.647], [-1.006, 4.31, 17.17], [-7.34, 1.48, 17.255], [-2.386, 1.485, 17.487], [-5.889, 4.315, 17.646], [-5.232, 1.488, 19.307], [-3.12, 4.312, 19.262], [-0.184, 2.901, 19.779], [-0.179, 5.736, 19.781], [-2.668, 1.479, 20.575], [-5.689, 4.319, 20.623], [-1.684, 4.318, 22.041], [-6.682, 1.487, 22.025], [-4.178, 5.734, 22.897], [-4.17, 2.895, 22.886], [-7.124, 4.327, 23.359], [-1.235, 1.486, 23.359]]}}], "notes_on_the_results": {"notes": ["in cell 1 the two interfaces together are rich in the semiconductor's anions, as the search could choose among a face's endings and add atoms; a real contact with fewer to draw on could have another barrier", "in its cell the two crystals have mixed, so the interface isn't abrupt: the barrier there is that of the mixed layer found, and not of the contact's own crystal and face, and the interface energy includes the heat of that reaction, as far as this thin cell and short search let it go", "the search could add or remove atoms at the chemical potentials given, as if from a reservoir, and the interface energy includes what that gained; had the two crystals been their only source, with pure elements left over or the alloy's proportions shifted, the same cells would give 0.15 J/m², or less if those elements reacted in turn"]}, "run_times": ["structure search with the learned potential PET-MAD (87 atoms): 564 s on 16 vCPUs (AMD EPYC).", "r²SCAN relaxation of a contact's cell in our DFT code (87 atoms): 135 s on 16 vCPUs (Intel Xeon).", "r²SCAN single point of a contact's cell in our DFT code (87 atoms): 141 s on 16 vCPUs (Intel Xeon).", "r²SCAN single point of the bulk semiconductor in our DFT code (4 atoms): 3 s on 16 vCPUs (AMD EPYC).", "r²SCAN single points of the bulk references in our DFT code, 5 runs (1 to 16 atoms): 6 to 34 s each on 8 vCPUs (AMD EPYC, Intel Xeon).", "r²SCAN single points of the bulk references in our DFT code, 2 runs (1 to 2 atoms): 5 to 6 s each on 16 vCPUs (AMD EPYC)."]}